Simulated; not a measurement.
{"formula": "Cr3GaN", "space_group": "P2_1/m", "property": "magnetic ground state among collinear orders", "method": {"name": "r²SCAN", "program": "dft", "known_error": "On metals of V to Ni other than oxides and halides in our tests, it told rightly whether a magnet has a net moment or is an antiferromagnet in 82 of 96, made strong magnets' net moments 14% too large on average, and gave moments to 13 of 22 that have no magnetic order. Its competing phases and elements may have used any of our builds. Put on one zero, their energies agreed within 0.13 meV per atom in nine of ten, but about one magnetic run in fifty ended in another state."}, "notes": ["The moments are spins alone, and a site's is that within a sphere whose radius is about 0.4 of its atom's shortest bond.", "A label such as Cr1 counts that element's sites, in the structure's order.", "Plain r²SCAN's moments in the antiferromagnetic metals that we tested were about right where the measured ones are large, but 1 to 2 μB too high where those are about 2 μB or less. Plain r²SCAN also gives moments, small or large, to many metals that have no magnetic order.", "r²SCAN's large moments on Cr made several metals' volumes over 5% too large in our tests."], "caution": "Some of these results are doubtful; see the notes after them.", "values": {"magnetic_order": "antiferromagnetic", "kind_of_order_is_decided_in_this_method": true, "net_moment_μB_per_formula_unit": 0.0, "site_moments_μB": {"Cr1": [2.57, -2.57], "Cr2": [2.35, -2.35]}, "list_of_orders": [{"order": "spins opposed in none of the Cr2–Cr2 pairs at 2.68 Å, all of the Cr1–Cr2 pairs at 2.79 Å, all of the Cr2–Cr2 pairs at 3.00 Å, none at 3.96 Å, none of the Cr1–Cr2 pairs at 3.99 Å and none of the Cr1–Cr1 pairs at 4.02 Å", "energy_meV_per_magnetic_atom": -30}, {"order": "spins opposed in none of the Cr2–Cr2 pairs at 2.68 Å, all of the Cr1–Cr2 pairs at 2.79 Å, none of the Cr2–Cr2 pairs at 3.00 Å, none at 3.96 Å, all of the Cr1–Cr2 pairs at 3.99 Å and none of the Cr1–Cr1 pairs at 4.02 Å", "energy_meV_per_magnetic_atom": 0}, {"order": "spins opposed in all of the Cr2–Cr2 pairs at 2.68 Å, half of the Cr1–Cr2 pairs at 2.79 Å, half of the Cr2–Cr2 pairs at 3.00 Å, none at 3.96 Å, none of the Cr1–Cr2 pairs at 3.99 Å and none of the Cr1–Cr1 pairs at 4.02 Å", "energy_meV_per_magnetic_atom": 3.5}, {"order": "spins opposed in all of the Cr2–Cr2 pairs at 2.68 Å, none of the Cr1–Cr2 pairs at 2.79 Å, all of the Cr2–Cr2 pairs at 3.00 Å, all at 3.96 Å, none of the Cr1–Cr2 pairs at 3.99 Å and all of the Cr1–Cr1 pairs at 4.02 Å", "energy_meV_per_magnetic_atom": 11.7}, {"order": "the ground state's order (spins opposed in none of the Cr2–Cr2 pairs at 2.68 Å, half of the Cr1–Cr2 pairs at 2.79 Å, half of the Cr2–Cr2 pairs at 3.00 Å, all at 3.96 Å, none of the Cr1–Cr2 pairs at 3.99 Å and all of the Cr1–Cr1 pairs at 4.02 Å)", "energy_meV_per_magnetic_atom": 44}]}, "structure": {"cell": {"a": 2.823, "b": 8.069, "c": 5.551, "beta": 104.27}, "sites": [["Cr", "2e", 0.0817, 0.25, 0.0461], ["Cr", "4f", 0.3891, 0.0345, 0.7342], ["Ga", "2e", 0.7555, 0.25, 0.4845], ["N", "2a", 0, 0, 0]], "relaxed_in": "r²SCAN", "starting_structure": "a calculated one from the Alexandria database"}, "ground_state": {"method": "r²SCAN", "program": "dft", "energy_above_hull_meV_per_atom": 62}, "notes_on_the_results": {"notes": ["By their coarse meshes of k-points, the list's energies can be several meV off.", "The crystal's relaxation began in space group Cmcm with 10 atoms in the primitive cell, and didn't keep that symmetry.", "Another structure of this formula, one from the Materials Project in space group P-4m2, lies 18 meV per atom below the crystal.", "Spins are opposed in all of the Cr1–Cr2 pairs at 2.74 Å and in all of the Cr1–Cr1 pairs at 2.82 Å. The pairs that N bridges at over 140° are Cr–N–Cr at 3.99 to 4.13 Å (180°), all opposed.", "This is the lowest state found from 28 collinear starts. The list's distances and energies, per Cr, are from rougher runs with fewer k-points, on the structure relaxed from parallel spins. With the two compared states relaxed and with the full k-points, this state lies 54 meV per Cr below the state that parallel spins led to. The order that is lowest in the list ends 9.7 meV per Cr above this one. Some spins of a parallel start turned over by themselves, so there is no relaxed parallel state to compare with. The list leaves out further states, from +40 up.", "This order ends lower than in the list, after a relaxation that strains the crystal by up to 3.1% and shifts atoms by up to 0.18 Å."]}}